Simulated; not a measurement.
{"formula": "TmAl3(BO3)4", "space_group": "R32", "property": "electric field gradients and quadrupole couplings", "method": {"name": "r²SCAN", "program": "our DFT code", "known_error": "In our tests on 74 crystals, 83 quadrupole couplings of various elements lay typically 10% from the measured ones, and within 25% four times in five, though small ones can be far off."}, "notes": ["The gradients are for atoms at rest. Vzz is the tensor's principal value of largest size. A coupling is the size of eQVzz/h, for the isotope's tabulated quadrupole moment Q (Stone, IAEA, INDC(NDS)-0833, 2021). A site's number counts its element's sites in the structure's order.", "Any hyperfine field from the 4f moments of Tm is left out.", "The remaining notes are on the crystal's structure and ground state.", "Tm is calculated as trivalent, with its 4f electrons held in the core, so their moment and levels are left out. Its PAW file is pslibrary's, regenerated with an added f projector that was set by agreement with VASP.", "Tm's empty 4f level may really lie below the conduction band, and narrow the gap.", "The gap in r²SCAN is usually too narrow, unless a real 4f level lies inside it."], "caution": "Some of these results are doubtful; see the notes after them.", "values": {"sites": {"Tm": {"Vzz_1e21_V_per_m2": null}, "Al": {"Vzz_1e21_V_per_m2": -0.36, "asymmetry": 0.13, "Vzz_axis": "at 46° to its shortest bond (to O)", "isotope": "27Al", "quadrupole_coupling_size_MHz": 1.28, "highest_NQR_line_MHz": 0.382}, "B1": {"Vzz_1e21_V_per_m2": 3.0, "asymmetry": 0.0, "isotope": "11B", "quadrupole_coupling_size_MHz": 2.94, "highest_NQR_line_MHz": 1.47}, "B2": {"Vzz_1e21_V_per_m2": 2.86, "asymmetry": 0.05, "isotope": "11B", "quadrupole_coupling_size_MHz": 2.81, "highest_NQR_line_MHz": 1.4}, "O1": {"Vzz_1e21_V_per_m2": -8.22, "asymmetry": 0.65, "isotope": "17O", "quadrupole_coupling_size_MHz": 5.09, "highest_NQR_line_MHz": 1.43}, "O2": {"Vzz_1e21_V_per_m2": -6.3, "asymmetry": 0.83, "isotope": "17O", "quadrupole_coupling_size_MHz": 3.9, "highest_NQR_line_MHz": 1.06}, "O3": {"Vzz_1e21_V_per_m2": -6.42, "asymmetry": 0.88, "isotope": "17O", "quadrupole_coupling_size_MHz": 3.97, "highest_NQR_line_MHz": 1.07}}}, "structure": {"cell": {"a": 9.261, "c": 7.19}, "sites": [["Tm", "3a", 0, 0, 0], ["Al", "9d", 0.4445, 0, 0], ["B", "3b", 0, 0, 0.5], ["B", "9e", 0.5562, 0, 0.5], ["O", "9e", 0.1488, 0, 0.5], ["O", "9e", 0.408, 0, 0.5], ["O", "18f", 0.0327, 0.8173, 0.186]], "relaxed_in": "r²SCAN", "starting_structure": "a measured one from the Crystallography Open Database"}, "ground_state": {"method": "r²SCAN", "program": "our DFT code", "energy_above_hull_meV_per_atom": 0, "magnetic_order_without_4f_moments": "none"}, "notes_on_the_results": {"notes": ["In 10²¹ V/m², Vzz comes out as −10.3 (asymmetry 0.00) at Tm. That isn't given as a value, since the 4f electrons are frozen as a round shell, which leaves out their own gradient.", "Among the atoms of Al, Vzz lies along 3 different directions.", "By Löwdin's projections, Al's p orbital along the axis of Vzz holds 0.42 electrons, and the two across it 0.39 each on average. These counts move charge from anions to cations, so they compare only between sites with like neighbours, and to about 0.03 electron. In our tests an imbalance of under 0.2 electron followed the gradient poorly.", "Where the asymmetry is near 1, Vzz's sign and axis say little."]}, "run_times": {"this_property": ["Our DFT code, r²SCAN single point with electric field gradients (20 atoms, 208 k-points): 14 s on 4 vCPUs (AMD EPYC).", "Our DFT code, r²SCAN single point (20 atoms, 208 k-points): 21 s on 4 vCPUs (AMD EPYC).", "Together these used 2.3 vCPU-minutes."]}}